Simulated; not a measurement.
{"formula": "Pb2Nb2O3(SeO3)4", "space_group": "C2/c", "property": "relaxed structure and formation energy", "method": {"name": "r²SCAN", "program": "dft", "known_error": "On oxides and halides in our tests, it missed measured formation enthalpies by 0.07 eV per atom and volumes by 1% on average. Its competing phases and elements may have used any of our builds. Put on one zero, their energies agreed within 0.13 meV per atom in nine of ten, but about one magnetic run in fifty ended in another state."}, "notes": ["A learned potential took the relaxation's first steps, and DFT finished it. No distortion of lower symmetry was looked for, except any that an order of spins or orbitals brings, so the crystal may be unstable against one.", "The values with spin–orbit coupling rest on a further run, with no atom moved. All the others leave it out. In our tests on four compounds of Pb, formation energies lay 0.12 eV per atom below measured enthalpies on average without the coupling, and 0.03 below with it.", "The hull is built from a list of measured and predicted phases of these elements, in the same method. Most of those were relaxed by a learned potential and then loosely by DFT, which in a few left the potential's cell as it was.", "In our tests the cohesive energies of 22 transition metals missed by 0.4 eV per atom on average, and a compound carries its elements' errors in proportion.", "Without spin–orbit coupling, which lowers free atoms of Tl, Pb, Bi and Po, the cohesive energy is too high.", "A label such as Se1 counts that element's sites, in the structure's order.", "The formation energy is relative to fcc Pb, bcc Nb, trigonal Se and O₂ molecules.", "Our list of phases has no other structure of this formula, so none was compared.", "In a wide-gap oxide of Ti, V, Nb, Ta, Mo or W, the gap in r²SCAN is typically 0 to 15% below the measured edge of absorption, by our tests."], "structure": {"cell": {"a": 26.686, "b": 7.062, "c": 7.706, "beta": 94.37}, "sites": [["Pb", "8f", 0.2033, 0.1111, 0.3125], ["Nb", "8f", 0.071, 0.492, 0.2385], ["Se", "8f", 0.0797, 0.0754, 0.5147], ["Se", "8f", 0.1888, 0.3911, 0.9384], ["O", "4e", 0, 0.4974, 0.25], ["O", "8f", 0.0747, 0.2286, 0.6891], ["O", "8f", 0.0754, 0.2236, 0.3363], ["O", "8f", 0.0753, 0.4259, 0.0149], ["O", "8f", 0.1407, 0.0221, 0.5307], ["O", "8f", 0.1485, 0.4957, 0.2866], ["O", "8f", 0.217, 0.2343, 0.813], ["O", "8f", 0.2339, 0.4373, 0.4515]], "relaxed_in": "r²SCAN", "before_relaxation": {"source": "a measured one from the Crystallography Open Database", "space_group": "C2/c", "cell": {"a": 26.493, "b": 7.001, "c": 7.686, "beta": 94.5}, "sites": [["Pb", "8f", 0.2024, 0.1119, 0.3125], ["Nb", "8f", 0.071, 0.4913, 0.2371], ["Se", "8f", 0.0787, 0.0733, 0.5139], ["Se", "8f", 0.1888, 0.391, 0.938], ["O", "4e", 0, 0.4969, 0.25], ["O", "8f", 0.074, 0.2281, 0.6875], ["O", "8f", 0.0751, 0.2215, 0.3364], ["O", "8f", 0.0747, 0.4265, 0.0152], ["O", "8f", 0.1396, 0.0171, 0.532], ["O", "8f", 0.1481, 0.4935, 0.2856], ["O", "8f", 0.2171, 0.2339, 0.8131], ["O", "8f", 0.2345, 0.4374, 0.4517]]}}, "values": {"formation_energy_eV_per_atom": -1.582, "energy_above_hull_meV_per_atom": 0, "cohesive_energy_eV_per_atom": 4.68, "band_gap_eV": 3.05, "gap_is_direct": false, "least_direct_gap_eV": 3.08, "density_g_per_cm3": 5.3, "volume_Å3_per_atom": 15.74, "magnetic_order": "none", "formation_energy_with_spin_orbit_eV_per_atom": -1.55, "band_gap_with_spin_orbit_eV": 3.02, "least_direct_gap_with_spin_orbit_eV": 3.05, "dimensions_of_bonding": 3, "is_polar": false, "nearest_neighbours_Å": {"Se–O": 1.67, "Nb–O": 1.8, "Pb–O": 2.4}, "neighbours": {"Pb": "7 O at 2.40 to 3.00 Å [1 more O at 3.09 Å]", "Nb": "6 O at 1.80 to 2.20 Å [NbO₆ octahedron, uneven bonds, angles 81 to 101°]", "Se1 and Se2": "3 O at 1.67 to 1.74 Å [SeO₃ trigonal pyramid]", "O1": "2 Nb at 1.90 Å (178° apart)", "O2, O3 and O6": "1 Se at 1.72 to 1.74 Å and 1 Nb at 2.01 to 2.07 Å (Se–O–Nb 134 to 149°)", "O4": "2 Nb at 1.80 and 2.20 Å (149° apart)", "O5 and O7": "1 Se at 1.67 to 1.68 Å and 2 Pb at 2.47 to 2.80 Å", "O8": "1 Se at 1.71 Å and 3 Pb (1 at 2.40, 1 at 2.64 and 1 at 3.00 Å)"}, "shortest_distances_of_other_pairs_Å": {"Nb–Nb": 3.81}, "lowest_mixture_of_other_formulas": [{"formula": "PbSe2O5", "space_group": "P2_1/c", "share_of_atoms": 0.696, "formation_energy_eV_per_atom": -0.983, "structure_is_from": "the Materials Project"}, {"formula": "Nb2O5", "space_group": "C2/c", "share_of_atoms": 0.304, "formation_energy_eV_per_atom": -2.889, "structure_is_from": "the Materials Project"}], "energy_above_that_mixture_meV_per_atom": -19}, "measured": ["Measured at an unlisted temperature: a = 26.493 Å, b = 7.001 Å, c = 7.686 Å and β = 94.50° (Li et al., Inorganic Chemistry, 2010; COD 4315915). The relaxed volume is 1.9% larger. In the measured cell, the relaxed fractional coordinates put every atom within 0.05 Å of its measured place.", "Measured on Pb2Nb2Se4O15 (monoclinic): band gap 3.15 eV.", "Measured on Pb2Nb2Se4O15 (monoclinic): density 5.403 g/cm³ (calculated from X-ray cell).", "Measured: volume 15.45 Å³/atom (293 K, diffraction)."], "notes_on_the_results": {"notes": ["Through its 7 O, Pb shares edges with 5 Pb and 1 Se, and corners with 5 Se. Through its 6 O, Nb shares corners with 3 Nb (Nb–O–Nb 149 to 178°) and 3 Se. Through its 3 O, Se1 shares corners with 2 Pb and 2 Nb. Through its 3 O, Se2 shares an edge with 1 Pb, and corners with 3 Pb and 1 Nb.", "The relaxed crystal is itself among the listed phases, one from the Materials Project, and the Materials Project or the COD lists a sample in its space group.", "No moments survive from a start with parallel spins.", "The band gap is indirect, from a point near k = (0.47, 0.42, −0.15) to a point near k = (0, 0.25, 0). At their nearest, the two edges' k-points lie 0.22 Å⁻¹ apart. The least direct gap lies at a point near k = (0.13, 0.37, −0.08). Here k is in the reciprocal axes of the conventional cell."]}, "run_times": {"relaxation_and_ground_state": ["The learned potential PET-MAD, first guess at the structure, which DFT may not use (46 atoms): 17 s on 4 vCPUs (AMD EPYC).", "r²SCAN single point, 2 runs (46 atoms): 29 s (15 k-points, spin-polarised) and 47 s (64 k-points) on 16 vCPUs.", "r²SCAN single point (46 atoms, 9 k-points): 34 s on 4 vCPUs (Intel Xeon).", "r²SCAN relaxation (46 atoms, 15 k-points, 7 steps): 36 s on 16 vCPUs (AMD EPYC).", "r²SCAN single point with band energies, 3 runs (46 atoms, 15 k-points): from 45 s (bands at 30 k-points) to 53 s (bands at 40 k-points) on 16 vCPUs (Intel Xeon), summing to 2.5 min.", "r²SCAN+SOC single point with band energies (46 atoms, 9 k-points, bands at 14 k-points): 73 s on 16 vCPUs (Intel Xeon).", "Together these used 93 vCPU-minutes."]}}